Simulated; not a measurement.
{"formula": "CuCr5S8", "space_group": "F-43m", "property": "band gap", "method": {"name": "HSE06, without phonons or spin–orbit coupling", "program": "dft", "known_error": "In our tests HSE06 and r²SCAN disagreed on which magnets are half-metals, as on Co₂MnSi and Co₂FeSi, and we have no test of one spin's gap against measurement."}, "notes": ["HSE06 exaggerates a metal's splitting of the spins, and can make a half-metal of one that really has no such gap, or no moments.", "The calculation keeps the crystal's symmetry, so it could miss a gap that needs orbitals or charges to order, or atoms to pair.", "The remaining notes are on the crystal's structure and ground state.", "Without a U, r²SCAN can turn an insulating sulfide or selenide with moments into a metal, as r²SCAN did GaV₄S₈ in our tests, though most such metals had no gap in HSE06 either.", "r²SCAN can give a metal moments that are too large, or that the real one lacks, and can choose the wrong order.", "r²SCAN's large moments on Cr made several metals' volumes over 5% too large in our tests."], "caution": "The crystal's structure or ground state is in some doubt; see the notes after the results.", "values": {"band_gap_eV": 0.0, "gap_of_one_spin_eV": 2.49}, "structure": {"cell": {"a": 9.95}, "sites": [["Cu", "4a", 0, 0, 0], ["Cr", "4c", 0.25, 0.25, 0.25], ["Cr", "16e", 0.6277, 0.6277, 0.6277], ["S", "16e", 0.3841, 0.3841, 0.3841], ["S", "16e", 0.8673, 0.8673, 0.8673]], "relaxed_in": "r²SCAN", "starting_structure": "a calculated one, made by putting other elements into a structure from the Materials Project or the Crystallography Open Database and relaxing it with the learned potential PET-OMat"}, "ground_state": {"method": "r²SCAN", "program": "dft", "energy_above_hull_meV_per_atom": 15, "band_gap_eV": 0.0, "magnetic_order": "ferromagnetic"}, "notes_on_the_results": {"notes": ["It is a half-metal in HSE06: the minority spin has a gap of 2.49 eV, with the Fermi level about 0.7 eV above the gap's lower edge.", "In r²SCAN it is a half-metal too.", "The remaining notes are on the crystal's structure and ground state.", "The Cr ions lie on a symmetry axis and, by a rough count from the net moment, may have their d level partly filled, and no run started from a Jahn–Teller distortion that alternates from ion to ion. So r²SCAN could have missed a gap that needs such a distortion, or an order of the orbitals or charges.", "The ground state's Fermi level lies about 0.6 eV below a gap of about 0.4 eV, with 2 holes between them for every 14 atoms."]}, "run_times": {"this_property": ["HSE06 single point, 2 runs (14 atoms, 4×4×4 k-mesh, spin-polarised): 63 to 67 s each on 16 vCPUs (AMD EPYC).", "PBEsol+U single point, 7 runs (14 atoms, 2×2×2 k-mesh, spin-polarised): 6 to 12 s each on 4 vCPUs (AMD EPYC), summing to 61 s.", "PBEsol+U search for the lowest filling of the orbitals (14 atoms, 2×2×2 k-mesh, spin-polarised, light settings): 4 s on 4 vCPUs (AMD EPYC).", "Together these used 39 vCPU-minutes."]}}